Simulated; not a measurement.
{"formula": "Fe2(NH3)10OCl4·8NH3", "space_group": "P-1", "property": "orbital make-up of the electronic states", "method": {"name": "r²SCAN+U+rVV10 (U = 2.5 eV on Fe), with Löwdin's projections of the states", "program": "our DFT code", "known_error": "In our tests on eleven compounds of Cr to Ni, VASP's U, which acts on other orbitals than our DFT code's, gave the d states 1 to 9 points more of the valence edge, in one made the lowest empty state another band's, and moved the d states' centre up by up to 0.4 eV and the anion's p down by up to 0.6 in the five where those were compared, while another choice of orbitals often changes a share by 10 to 60% of itself."}, "notes": ["Our DFT code projects the states on free atoms' orbitals, made orthogonal by Löwdin's method, and our own script averages over energy, so counts and shares are approximate.", "A shell's centre is the mean energy of the middle 80% of its filled states, over all its element's atoms, and its marks are the means around their 10% and 90% points. Its count includes its share of the bonds, so a formally empty shell has one too.", "What a shell has below the lowest energy that is counted, as in the 2s bands of N, O and F, is left out, so its count can be short.", "Energies are from the valence-band top, and states are counted down to −12 eV. A shell may have gaps between its marks, so its centre is a mean and needn't be a level. Weight in a distant band can pull a mark far out, and the centre too.", "The U lowers the filled states of the shell that it acts on and raises the empty ones, so these figures depend on its size.", "The shares of the highest filled and the lowest empty state are means over any states that are degenerate with them. Those within 0.3 eV can differ, since a flatter band nearby can outweigh that state.", "The rest of the states lies in shells that aren't named, such as most elements' outer s, or in no orbital, as between the atoms. Most metals' empty p shells aren't projected on, so their neighbours' counts and shares take in part of that weight.", "The remaining notes are on the crystal's structure and ground state.", "In our tests on oxides, the gap in r²SCAN with a U missed measured ones by 0.5 eV on average, and was about as often too wide as too narrow.", "r²SCAN+U+rVV10 can choose the wrong magnetic order, or give one to a crystal that really has none."], "caution": "The crystal's structure or ground state is in some doubt; see the notes after the results.", "values": {"filled_shells": {"Fe 3d": {"electrons_per_atom": 5.7, "centre_eV": -5.08, "lower_mark_eV": -6.7, "upper_mark_eV": -1.1}, "O 2p": {"electrons_per_atom": 5.1, "centre_eV": -1.62, "lower_mark_eV": -5.3, "upper_mark_eV": -0.4}, "N 2p": {"electrons_per_atom": 4.4, "centre_eV": -4.61, "lower_mark_eV": -6.9, "upper_mark_eV": -0.8}, "H 1s": {"electrons_per_atom": 0.5, "centre_eV": -6.14, "lower_mark_eV": -7.0, "upper_mark_eV": -4.9}, "Cl 3p": {"electrons_per_atom": 5.7, "centre_eV": -1.39, "lower_mark_eV": -2.0, "upper_mark_eV": -0.9}}, "shares_within_0.3_eV_of_the_valence_band_top_percent": {"N 2p": 60, "Fe 3d": 19, "O 2p": 8, "Cl 3p": 3, "H 1s": 1, "the rest": 9}, "shares_within_0.3_eV_of_the_conduction_band_bottom_percent": {"Fe 3d": 89, "O 2p": 7, "H 1s": 1, "N 2p": 1, "the rest": 1}, "shares_of_the_highest_filled_state_percent": {"N 2p": 50, "Fe 3d": 23, "O 2p": 14, "Cl 3p": 2, "H 1s": 1, "the rest": 9}, "shares_of_the_lowest_empty_state_percent": {"Fe 3d": 97, "H 1s": 2, "the rest": 1}}, "structure": {"cell": {"a": 8.402, "b": 9.197, "c": 10.496, "alpha": 112.99, "beta": 105.94, "gamma": 93.1}, "sites": [["Fe", "2i", 0.1252, 0.1292, 0.9574], ["O", "1a", 0, 0, 0], ["N", "2i", 0.0171, 0.3374, 0.6353], ["N", "2i", 0.085, 0.8192, 0.1814], ["N", "2i", 0.1353, 0.3433, 0.1463], ["N", "2i", 0.1406, 0.9265, 0.7705], ["N", "2i", 0.2843, 0.2777, 0.8971], ["N", "2i", 0.3156, 0.6097, 0.5608], ["N", "2i", 0.3507, 0.9727, 0.5948], ["N", "2i", 0.3609, 0.0979, 0.0906], ["N", "2i", 0.4362, 0.5893, 0.2352], ["H", "2i", 0.0222, 0.38, 0.1332], ["H", "2i", 0.0212, 0.879, 0.6992], ["H", "2i", 0.0559, 0.7625, 0.242], ["H", "2i", 0.0869, 0.6407, 0.4281], ["H", "2i", 0.081, 0.2778, 0.5672], ["H", "2i", 0.0933, 0.446, 0.7025], ["H", "2i", 0.161, 0.9274, 0.2529], ["H", "2i", 0.154, 0.7546, 0.1208], ["H", "2i", 0.1545, 0.3104, 0.231], ["H", "2i", 0.179, 0.8412, 0.8054], ["H", "2i", 0.2172, 0.9449, 0.7145], ["H", "2i", 0.2306, 0.4391, 0.1792], ["H", "2i", 0.2541, 0.3872, 0.9096], ["H", "2i", 0.2749, 0.2177, 0.79], ["H", "2i", 0.2935, 0.8588, 0.521], ["H", "2i", 0.3028, 0.4878, 0.5125], ["H", "2i", 0.3121, 0.6373, 0.6637], ["H", "2i", 0.3295, 0.0441, 0.5404], ["H", "2i", 0.3543, 0.1352, 0.1942], ["H", "2i", 0.364, 0.978, 0.0543], ["H", "2i", 0.4092, 0.2988, 0.9546], ["H", "2i", 0.4181, 0.6599, 0.1802], ["H", "2i", 0.4345, 0.6543, 0.5715], ["H", "2i", 0.4708, 0.1569, 0.0965], ["H", "2i", 0.4899, 0.6627, 0.3433], ["H", "2i", 0.4759, 0.9692, 0.6202], ["H", "2i", 0.4746, 0.4742, 0.7952], ["Cl", "2i", 0.2803, 0.2005, 0.4049], ["Cl", "2i", 0.3012, 0.6799, 0.9281]], "relaxed_in": "r²SCAN+U+rVV10 (U = 2.5 eV on Fe)", "starting_structure": "a calculated one from the Materials Project"}, "ground_state": {"method": "r²SCAN+U+rVV10", "program": "our DFT code", "energy_above_hull_meV_per_atom": 0, "magnetic_order": "antiferromagnetic"}, "notes_on_the_results": {"notes": ["The remaining notes are on the crystal's structure and ground state.", "The lowest calculated mixture of competing phases rests on the fitted energy of Fe, with which that metal's compounds are usually off by 0.1 eV for each of its atoms, and seldom by over 0.3. Alloys and other metal-rich compounds of Fe are left out in r²SCAN+U+rVV10, and one of them might lower the mixture."]}, "run_times": {"this_property": ["Our DFT code, r²SCAN+U+rVV10 single point with density of states (79 atoms, 36 k-points, 294-point k-mesh for the density of states, spin-polarised): 15 min on 16 vCPUs (AMD EPYC)."]}}